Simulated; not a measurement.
{"formula": "Ca2SiB2O7", "space_group": "P-42_1m", "property": "lattice thermal conductivity", "of": {"temperature_K": 600}, "method": {"name": "the phonons' Boltzmann equation with three-phonon, four-phonon and isotope scattering, and wave-like tunnelling between branches, on forces from r²SCAN", "program": "The DFT code, phono3py 4.13 and FourPhonon 1.3, with our own scripts for the force constants", "known_error": "In our test of r²SCAN near 300 K on 44 crystals that are bonded in three dimensions, it lay typically 13% above single crystals' measured values and 50% above polycrystals', and one in ten was off by a factor of 2."}, "notes": ["The conductivity is a mean over directions, for the perfect lattice as it is at 0 K, whether or not that survives to this temperature.", "The force constants were fitted to the forces in 58 randomly displaced supercells, with Born charges found by perturbation theory with r²SCAN.", "The strongest bonds set the cubic forces' share, which says little of a loosely held atom.", "The carriers' medians are weighted by the heat that each mode carries, and that of the free path needn't be the product of the other two. These medians follow whichever modes still carry the heat, so more scattering can raise them.", "Branches are counted from the lowest at each wavevector.", "The phonons' mesh has 225 wavevectors, and a listed mode's share of the heat is that of all its equivalent wavevectors together. The modes nearest Γ also stand for the longer waves that the mesh misses, so their shares, and those of the lowest frequencies, depend on the mesh.", "Tunnelling between branches is in the conductivity, and is left out of the shares of the heat and of the medians.", "The grains' walls are taken to scatter every phonon. The values by axis within one grain have the bulk crystal's tunnelling.", "An element's sites are numbered in the order in which the structure lists them.", "Wavevectors q are in the reciprocal axes of the conventional cell.", "The remaining notes are on the crystal's structure and ground state.", "The gap in r²SCAN is typically 20 to 30% too narrow, by our tests."], "structure": {"cell": {"a": 7.103, "c": 4.806}, "sites": [["Ca", "4e", 0.1604, 0.6604, 0.4895], ["Si", "2a", 0, 0, 0], ["B", "4e", 0.3671, 0.8671, 0.0381], ["O", "2c", 0, 0.5, 0.8413], ["O", "4e", 0.3559, 0.8559, 0.7513], ["O", "8f", 0.0788, 0.1763, 0.813]], "relaxed_in": "r²SCAN", "starting_structure": "a measured one from the Crystallography Open Database"}, "values": {"conductivity_W_per_m_K": 5.1, "conductivity_by_axis_W_per_m_K": {"a": 5.6, "b": 5.6, "c": 4.1}, "isotopically_pure_conductivity_W_per_m_K": 5.2, "conductivity_in_100_nm_grains_W_per_m_K": 4.2, "conductivity_by_axis_within_one_100_nm_grain_W_per_m_K": {"a": 4.7, "b": 4.7, "c": 3.3}, "frequency_below_which_heat_is_carried_in_100_nm_grains_cm-1": {"50%": 118, "90%": 373}, "percent_of_heat_by_the_lowest_three_branches_in_100_nm_grains": 70, "lattice_thermal_diffusivity_mm2_per_s": 1.5, "isochoric_heat_capacity_MJ_per_m3_K": 3.5, "heat_carriers": {"median_free_path_nm": 19, "median_speed_km_per_s": 4.9, "median_lifetime_ps": 3.1, "percent_of_heat_capacity_that_carries_half_the_heat": 0.58}, "frequency_below_which_heat_is_carried_cm-1": {"50%": 105, "90%": 329}, "percent_of_heat_by_frequency_cm-1": {"0 to 100": 44, "100 to 200": 38, "200 to 300": 6, "300 to 400": 5, "400 to 500": 2, "500 to 600": 2, "over 600": 3}, "percent_of_heat_by_branch": {"1": 21, "2": 30, "3": 25, "4": 3, "5": 1, "6": 1, "7 to 72": 19}, "modes_that_carry_the_most_heat": [{"branch": 2, "at": "q = (1/5, 0, 0)", "equivalent_wavevectors": 4, "frequency_cm-1": 53, "speed_km_per_s": 5.5, "lifetime_ps": 16, "percent_of_heat": 7.3}, {"branch": 3, "at": "q = (1/5, 0, 0)", "equivalent_wavevectors": 4, "frequency_cm-1": 88, "speed_km_per_s": 8.7, "lifetime_ps": 5.4, "percent_of_heat": 6.1}, {"branch": 1, "at": "q = (1/5, 0, 1/9)", "equivalent_wavevectors": 8, "frequency_cm-1": 65, "speed_km_per_s": 5.2, "lifetime_ps": 8.5, "percent_of_heat": 5.4}, {"branch": 3, "at": "q = (0, 0, 1/9)", "equivalent_wavevectors": 2, "frequency_cm-1": 68, "speed_km_per_s": 8.7, "lifetime_ps": 12, "percent_of_heat": 5.2}, {"branch": 2, "at": "q = (1/5, 0, 1/9)", "equivalent_wavevectors": 8, "frequency_cm-1": 66, "speed_km_per_s": 5.2, "lifetime_ps": 7.0, "percent_of_heat": 4.5}, {"branch": 3, "at": "q = (1/5, 1/5, 0)", "equivalent_wavevectors": 4, "frequency_cm-1": 124, "speed_km_per_s": 8.4, "lifetime_ps": 4.5, "percent_of_heat": 3.9}, {"branch": 3, "at": "q = (1/5, 0, 1/9)", "equivalent_wavevectors": 8, "frequency_cm-1": 105, "speed_km_per_s": 7.8, "lifetime_ps": 2.6, "percent_of_heat": 3.8}, {"branch": 3, "at": "q = (1/5, 1/5, 1/9)", "equivalent_wavevectors": 8, "frequency_cm-1": 136, "speed_km_per_s": 7.8, "lifetime_ps": 2.4, "percent_of_heat": 3.1}], "heat_capacity_weighted_anharmonic_linewidth_percent_of_frequency": 3.7, "cubic_forces_at_classical_thermal_displacements_percent_of_harmonic": 17, "four_phonon_percent_of_heat_carrying_phonons_scattering": 9, "tunnelling_percent_of_conductivity": 22}, "ground_state": {"method": "r²SCAN", "program": "dft", "energy_above_hull_meV_per_atom": 0, "magnetic_order": "none"}, "notes_on_the_results": {"notes": ["The conductivity would be 8% higher without four-phonon scattering, and unchanged in the relaxation-time approximation.", "Our own correction for the longest sound waves, which phono3py's mesh samples poorly, gives 14% of the conductivity.", "Tunnelling isn't calculated again for the mean values without four-phonon scattering, with one isotope of each element and in grains, but is held at 1.1 W/(m K).", "By the fitted force constants, the lowest optical mode at Γ is 154 cm⁻¹, moving the atoms mostly perpendicular to c, with 88% of its kinetic energy on Ca; and the lowest mode of the waves that double the cell, at X, is 109 cm⁻¹, moving the atoms mostly along c, with 46% of its kinetic energy on O (27% on O3 and 11% on O2) and 37% on Ca.", "A separate calculation of its harmonic spectrum, by frozen waves, found no imaginary mode at its own wavevectors."]}, "run_times": {"this_property": ["Drawing of randomly displaced supercells: 2 s on 4 vCPUs (Intel Xeon).", "r²SCAN single point, 58 runs: from 8 s (96 atoms, 4 k-points) to 32 s (120 atoms, 2×2×2 k-mesh) on 16 vCPUs (AMD EPYC), summing to 14 min.", "r²SCAN single point, 4 runs (72 atoms, 4 k-points): 13 to 15 s each on 4 vCPUs (AMD EPYC), summing to 57 s.", "r²SCAN DFPT permittivity and Born charges with their ground state (24 atoms, 48 k-points, further k-points of its own for the field's response): 13 s on 16 vCPUs (AMD EPYC).", "phono3py and FourPhonon, phonon Boltzmann transport with three-phonon scattering and randomly sampled four-phonon processes, after a fit of force constants to given forces (24 atoms, 225 three-phonon q-points): 3.0 min on 16 vCPUs (AMD EPYC).", "Together these used 4.5 vCPU-hours."]}}